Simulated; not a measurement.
{"material": "amorphous SiO₂/largely crystalline HfO₂ with an oxide layer of Pr, at 10.9×10¹⁴ cations/cm²", "family": "thinner and thicker dipole layers between amorphous silica and largely crystalline hafnia", "design": {"dopant": "Pr", "codopant": null, "share": 50, "cations": 12}, "added_cations_1e14_per_cm2": {"Pr": 10.88}, "method": "Learned potentials made this structure. NEP89 quenched the two films, and PET-MAD relaxed them, and then, with every mass set to 25 u, melted the middle of the stack at 5000 K, held it at 3200 K for 4.5 ps, cooled it to 1400 K in 9 ps and then to 100 K, and relaxed it. r²SCAN in our DFT code at 500 eV (PAW, Γ point, dipole correction) then relaxed it for up to 12 steps, towards 0.12 eV/Å. Atoms tagged 0 stayed where the potentials put them, and those tagged 2 moved as one body. The undoped stacks' and crystalline oxides' values were calculated beforehand in our DFT code, with the same PAW files. A threshold shift is the vacuum step of a blank, which is the same stack with a layer of HfO₂, less this stack's. The learned potential is poor for open 4f shells, so it melted La in place of Pr, and only the DFT relaxation tells the two apart. There Pr is trivalent, with its 4f electrons held in the core, so their levels are left out of the gap. The blank's layer has as many cations as this one. What HSE06 adds to the blank is taken from a blank with eight. No cell was tested for whether bonds still join the silica to the hafnia.", "check_against_measurements": "At this dose the method failed its check. With La, Al and Y, mean shifts from the blank were 0.37 V off, where predicting no shift gives 0.29, though the three came out in the measured order. From the stack with no layer, which wasn't the check's zero, they were 0.20 V off. The measured values were interpolated or scaled from other doses, and the other elements and quantities are unchecked at this one. No measured shift was compared for Pr.", "limits": "There is no silicon channel, gate metal or fixed charge, and the layer was put at the interface by hand. The potentials have no explicit long-range electrostatics. PET-MAD's energies favour large dipoles more than r²SCAN's do, so it probably exaggerates differences between layers. The slab's free faces can set its gap. The melt's height is fixed by an assumed volume for each oxide, which the added thickness mostly repeats.", "note": "This is one small glass. Its step scatters from glass to glass by 0.6 to 1.2 V, depending on the layer, so only the mean of many is a prediction. A state's shares are as our DFT code divides it among the atoms, and another division would give other shares.", "caution": "Some of these results are doubtful; see the notes after them.", "zero_of_the_shifts": "The blank only adds HfO₂ to HfO₂, which should shift nothing, yet its vacuum step lies 0.41 ± 0.05 V from that of the stack with no layer, for an unknown cause. So the zero of these shifts is unsure by about that much, and those from the blank were mostly more negative than the measured ones.", "threshold_shift_of_all_cells_V": {"mean": -0.858, "standard_error": 0.08, "cells": 127, "mean_from_the_stack_with_no_layer": -0.445}, "r2SCAN": {"vacuum_step_hafnia_less_silica_eV": -1.993, "slab_gap_eV": 3.432, "highest_filled_state_shares": {"Si": 0.02, "O": 0.96, "Hf": 0.0, "Pr": 0.02}, "lowest_empty_state_shares": {"Si": 0.0, "O": 0.4, "Hf": 0.59, "Pr": 0.0}, "threshold_shift_V": -0.122, "largest_force_left_eV_per_angstrom": 0.099, "dopants": {"Pr": {"effective_coordination_number": 5.47, "oxygen_bond_angstrom": 2.416, "share_of_its_oxygens_on_Si": 0.44, "share_of_its_oxygens_on_Hf": 0.58}}, "Si_O_Si_bridges": 39, "oxygens_on_one_Si": 18, "O_O_bonds": 0}, "structure_from_the_learned_potentials": {"cell_angstrom": [10.5, 10.5, 31.0], "elements": "Si O Si O Si O Si Si O O O Si O Si O O O Si O O O O Si O Si O O O O Si O O O O O O Si Si Si Si Si O O O O O Si O O O O O O O O O Si O O O Si Si O O O Si O Si O O Si Si O O Hf Hf O O Hf O Hf O O O O Hf Hf O Hf O Hf O O Hf O O O O O Hf O Hf O O O O Hf O O O O Hf O O Hf O O Hf Hf O O Hf O Hf Hf O Hf O O O Hf O O O Hf O O O O O O Hf Hf O Pr Pr O O O Pr Pr Pr Pr O O Pr O O O O O Pr O O Pr Pr Pr Pr O O O O O O", "tags": "010100001111110111111101100110010010111010000111100000100001010011010010121221122121122112221112211121211111221211112211122212121221221222121222111111111111111111111111111111", "positions_angstrom": [[3.743, 9.258, 7.257], [3.674, 2.922, 10.922], [0.996, 9.025, 6.416], [0.123, 0.051, 12.626], [5.669, 6.847, 7.423], [3.729, 0.395, 7.471], [1.188, 6.043, 6.096], [9.689, 3.949, 5.865], [0.385, 4.872, 19.796], [2.079, 5.31, 17.737], [6.123, 3.103, 10.643], [8.743, 1.346, 9.288], [1.209, 7.34, 10.033], [1.537, 5.877, 10.633], [6.398, 7.084, 8.848], [7.963, 3.366, 12.435], [4.039, 0.522, 13.002], [7.65, 3.598, 10.888], [0.429, 4.85, 9.94], [7.783, 8.406, 13.618], [9.706, 7.675, 16.084], [5.068, 0.709, 10.571], [3.985, 4.706, 6.218], [5.831, 9.202, 11.997], [5.38, 0.241, 12.13], [5.349, 4.508, 5.292], [6.988, 3.467, 7.126], [8.682, 2.842, 9.938], [9.103, 0.173, 10.354], [10.188, 5.199, 8.53], [9.614, 4.097, 7.492], [8.496, 1.808, 14.49], [8.946, 6.193, 8.815], [3.477, 3.138, 6.456], [1.249, 5.853, 12.244], [4.702, 2.614, 8.538], [9.095, 6.188, 16.172], [7.283, 2.348, 13.565], [4.856, 2.234, 10.098], [4.295, 1.884, 7.153], [6.907, 8.015, 12.318], [2.595, 9.152, 6.108], [4.532, 5.652, 7.468], [8.241, 4.316, 5.159], [0.747, 9.041, 8.026], [0.669, 1.734, 10.7], [1.607, 4.883, 13.502], [7.781, 7.652, 10.96], [3.184, 4.363, 13.376], [8.18, 1.117, 6.121], [0.695, 7.567, 5.749], [9.844, 1.242, 8.131], [0.072, 10.287, 5.927], [0.232, 5.026, 5.279], [1.33, 9.813, 10.397], [2.716, 5.594, 5.692], [6.854, 4.629, 5.974], [5.634, 1.477, 6.341], [7.288, 1.22, 8.532], [6.64, 1.067, 12.75], [9.772, 1.103, 6.479], [0.674, 5.671, 18.448], [5.046, 8.304, 6.92], [3.22, 8.6, 8.65], [7.373, 5.168, 10.549], [7.676, 6.573, 9.754], [6.85, 6.189, 6.484], [1.68, 8.685, 9.299], [0.929, 5.877, 7.707], [10.278, 2.436, 5.681], [0.119, 0.255, 11.025], [7.044, 1.832, 7.036], [9.552, 8.29, 22.17], [3.088, 3.092, 23.828], [2.425, 8.501, 19.294], [1.839, 6.584, 25.414], [5.943, 4.838, 25.838], [2.226, 9.833, 17.874], [5.667, 9.824, 21.125], [0.693, 4.835, 25.841], [1.84, 3.086, 25.414], [4.346, 1.122, 22.187], [8.338, 3.085, 23.828], [9.864, 1.373, 22.155], [4.243, 5.885, 16.196], [9.751, 8.334, 24.31], [7.09, 3.086, 25.415], [3.762, 10.079, 20.118], [7.251, 3.049, 21.788], [0.695, 8.335, 25.834], [4.502, 8.338, 24.31], [5.617, 10.088, 24.025], [8.588, 2.956, 20.33], [5.005, 9.428, 17.55], [4.484, 0.755, 17.038], [0.695, 1.336, 25.837], [8.337, 6.589, 23.828], [1.959, 1.668, 21.14], [9.736, 4.981, 22.168], [4.043, 5.474, 18.414], [3.136, 4.84, 25.786], [0.253, 3.136, 20.961], [0.365, 6.583, 24.025], [9.43, 0.118, 17.043], [0.408, 2.184, 19.092], [6.197, 9.526, 19.253], [8.387, 6.577, 21.615], [3.288, 6.662, 20.341], [0.368, 3.086, 24.024], [3.086, 10.086, 23.826], [4.409, 8.461, 22.15], [9.752, 4.834, 24.311], [4.338, 4.921, 22.231], [8.979, 10.275, 19.756], [9.21, 1.413, 18.478], [5.63, 2.948, 20.831], [8.387, 1.34, 25.786], [1.838, 10.085, 25.411], [2.648, 10.429, 21.797], [5.665, 6.059, 19.523], [1.778, 4.101, 21.813], [9.752, 1.337, 24.31], [5.944, 1.336, 25.84], [7.088, 6.587, 25.413], [8.877, 10.215, 21.705], [3.137, 8.336, 25.785], [5.16, 6.55, 21.357], [3.136, 1.338, 25.779], [8.583, 6.605, 19.681], [8.384, 4.838, 25.783], [4.502, 4.838, 24.311], [6.966, 5.128, 21.732], [8.387, 8.337, 25.786], [8.336, 10.088, 23.829], [3.626, 3.138, 21.454], [5.616, 3.087, 24.026], [3.087, 6.587, 23.828], [5.945, 8.339, 25.837], [3.895, 7.719, 18.118], [0.363, 10.085, 24.024], [5.956, 6.756, 12.786], [4.504, 1.336, 24.309], [7.09, 10.087, 25.415], [5.616, 6.588, 24.023], [8.44, 8.508, 18.181], [10.068, 3.278, 15.502], [0.736, 3.507, 13.448], [7.101, 0.679, 21.673], [1.282, 9.276, 14.973], [3.007, 0.144, 15.137], [7.402, 4.603, 18.628], [2.102, 2.015, 12.27], [2.676, 1.686, 18.34], [6.066, 3.196, 14.22], [4.196, 8.73, 15.672], [9.516, 9.79, 14.612], [3.357, 3.705, 19.569], [6.81, 8.031, 21.505], [5.275, 4.056, 17.694], [8.474, 2.886, 17.433], [6.693, 8.93, 16.67], [4.743, 5.01, 11.701], [8.968, 5.171, 14.964], [7.624, 6.335, 16.894], [2.091, 7.397, 16.07], [1.468, 6.322, 21.75], [6.009, 7.208, 15.222], [4.307, 3.63, 15.594], [2.242, 2.263, 16.097], [9.999, 5.357, 17.34], [1.383, 5.564, 14.923], [1.577, 8.897, 21.13], [3.095, 5.603, 10.424], [0.836, 7.299, 18.703]]}, "structure_after_r2SCAN": {"cell_angstrom": [10.5, 10.5, 31.0], "elements": "Si O Si O Si O Si Si O O O Si O Si O O O Si O O O O Si O Si O O O O Si O O O O O O Si Si Si Si Si O O O O O Si O O O O O O O O O Si O O O Si Si O O O Si O Si O O Si Si O O Hf Hf O O Hf O Hf O O O O Hf Hf O Hf O Hf O O Hf O O O O O Hf O Hf O O O O Hf O O O O Hf O O Hf O O Hf Hf O O Hf O Hf Hf O Hf O O O Hf O O O Hf O O O O O O Hf Hf O Pr Pr O O O Pr Pr Pr Pr O O Pr O O O O O Pr O O Pr Pr Pr Pr O O O O O O", "tags": "010100001111110111111101100110010010111010000111100000100001010011010010121221122121122112221112211121211111221211112211122212121221221222121222111111111111111111111111111111", "positions_angstrom": [[3.743, 9.258, 7.257], [3.679, 2.925, 10.928], [0.996, 9.025, 6.416], [0.214, 0.174, 12.623], [5.669, 6.847, 7.423], [3.729, 0.395, 7.471], [1.188, 6.043, 6.096], [9.689, 3.949, 5.865], [0.396, 4.882, 19.71], [2.097, 5.299, 17.661], [6.107, 3.14, 10.64], [8.744, 1.367, 9.289], [1.212, 7.363, 10.042], [1.554, 5.892, 10.609], [6.398, 7.084, 8.848], [7.96, 3.353, 12.417], [4.014, 0.554, 12.965], [7.643, 3.621, 10.877], [0.432, 4.869, 9.938], [7.764, 8.444, 13.597], [9.638, 7.702, 16.064], [5.08, 0.717, 10.541], [3.985, 4.706, 6.218], [5.782, 9.196, 11.979], [5.364, 0.246, 12.096], [5.349, 4.508, 5.292], [6.988, 3.467, 7.126], [8.667, 2.876, 9.911], [9.112, 0.219, 10.381], [10.188, 5.199, 8.53], [9.614, 4.097, 7.492], [8.528, 1.771, 14.429], [8.946, 6.193, 8.815], [3.477, 3.138, 6.456], [1.282, 5.863, 12.22], [4.702, 2.614, 8.538], [9.069, 6.196, 16.121], [7.294, 2.311, 13.525], [4.854, 2.247, 10.096], [4.295, 1.884, 7.153], [6.887, 8.032, 12.306], [2.595, 9.152, 6.108], [4.532, 5.652, 7.468], [8.241, 4.316, 5.159], [0.747, 9.041, 8.026], [0.684, 1.781, 10.622], [1.643, 4.924, 13.494], [7.769, 7.678, 10.953], [3.231, 4.424, 13.382], [8.18, 1.117, 6.121], [0.695, 7.567, 5.749], [9.844, 1.242, 8.131], [0.072, 10.287, 5.927], [0.232, 5.026, 5.279], [1.335, 9.842, 10.387], [2.716, 5.594, 5.692], [6.854, 4.629, 5.974], [5.634, 1.477, 6.341], [7.288, 1.22, 8.532], [6.643, 1.044, 12.707], [9.772, 1.103, 6.479], [0.688, 5.67, 18.353], [5.046, 8.304, 6.92], [3.22, 8.6, 8.65], [7.362, 5.196, 10.566], [7.678, 6.588, 9.754], [6.85, 6.189, 6.484], [1.683, 8.7, 9.302], [0.929, 5.877, 7.707], [10.278, 2.436, 5.681], [0.148, 0.314, 11.007], [7.044, 1.832, 7.036], [9.553, 8.253, 22.089], [3.07, 3.074, 23.742], [2.459, 8.468, 19.233], [1.821, 6.566, 25.329], [5.924, 4.82, 25.752], [2.311, 9.772, 17.77], [5.676, 9.817, 21.034], [0.675, 4.816, 25.755], [1.822, 3.068, 25.329], [4.359, 1.092, 22.102], [8.319, 3.067, 23.743], [9.875, 1.361, 22.065], [4.264, 5.86, 16.129], [9.733, 8.316, 24.224], [7.071, 3.068, 25.329], [3.762, 10.056, 20.032], [7.273, 3.012, 21.695], [0.677, 8.316, 25.749], [4.484, 8.32, 24.224], [5.598, 10.07, 23.939], [8.602, 2.958, 20.224], [4.997, 9.429, 17.457], [4.508, 0.762, 16.936], [0.676, 1.318, 25.752], [8.318, 6.571, 23.742], [1.985, 1.645, 21.024], [9.745, 4.998, 22.085], [4.084, 5.441, 18.291], [3.118, 4.821, 25.701], [0.291, 3.113, 20.836], [0.347, 6.564, 23.939], [9.431, 0.099, 16.951], [0.425, 2.147, 18.972], [6.206, 9.531, 19.165], [8.338, 6.573, 21.522], [3.254, 6.657, 20.296], [0.349, 3.068, 23.938], [3.068, 10.067, 23.741], [4.379, 8.481, 22.074], [9.734, 4.816, 24.226], [4.351, 4.88, 22.147], [8.977, 10.257, 19.668], [9.207, 1.398, 18.374], [5.66, 2.916, 20.74], [8.368, 1.322, 25.7], [1.82, 10.066, 25.326], [2.659, 10.402, 21.706], [5.646, 6.023, 19.469], [1.794, 4.085, 21.705], [9.734, 1.319, 24.225], [5.926, 1.318, 25.754], [7.07, 6.569, 25.328], [8.906, 10.197, 21.608], [3.118, 8.318, 25.699], [5.101, 6.535, 21.277], [3.118, 1.32, 25.694], [8.582, 6.622, 19.604], [8.365, 4.819, 25.697], [4.484, 4.819, 24.225], [6.982, 5.083, 21.648], [8.369, 8.319, 25.701], [8.318, 10.07, 23.743], [3.642, 3.116, 21.327], [5.598, 3.069, 23.94], [3.069, 6.569, 23.742], [5.927, 8.321, 25.752], [3.924, 7.68, 18.057], [0.345, 10.067, 23.939], [5.951, 6.763, 12.786], [4.486, 1.318, 24.223], [7.072, 10.068, 25.33], [5.597, 6.57, 23.938], [8.416, 8.517, 18.082], [10.023, 3.33, 15.412], [0.793, 3.532, 13.437], [7.126, 0.651, 21.59], [1.271, 9.245, 14.932], [3.013, 0.104, 15.064], [7.426, 4.603, 18.575], [2.086, 2.049, 12.251], [2.679, 1.644, 18.23], [6.083, 3.135, 14.214], [4.2, 8.702, 15.601], [9.536, 9.782, 14.564], [3.38, 3.637, 19.447], [6.765, 8.007, 21.425], [5.327, 4.034, 17.608], [8.507, 2.887, 17.346], [6.683, 8.925, 16.594], [4.748, 5.016, 11.667], [8.923, 5.223, 14.881], [7.6, 6.312, 16.863], [2.146, 7.41, 16.058], [1.363, 6.319, 21.66], [6.018, 7.184, 15.18], [4.308, 3.581, 15.531], [2.273, 2.239, 15.991], [9.999, 5.348, 17.257], [1.357, 5.623, 14.89], [1.567, 8.884, 21.053], [3.103, 5.614, 10.368], [0.855, 7.299, 18.594]]}, "notes_on_the_results": {"known_limit": "Where our DFT code holds a lanthanide's 4f shell in the core, it uses pslibrary's PAW files with an added f projector. That projector was set by agreement with VASP, so a repeat in VASP isn't wholly independent. "}, "run_times": ["melt and quench of 2 cells with the learned potential PET-MAD, 64 runs (174 atoms): 2,315 to 6,805 s each on 4 vCPUs (AMD EPYC, Intel Xeon).", "r²SCAN relaxation in our DFT code, 128 runs (174 atoms): 188 to 1,014 s each on 16 vCPUs (AMD EPYC, Intel Xeon).", "HSE06 single point in our DFT code, 4 runs (174 atoms): 614 to 946 s each on 16 vCPUs (AMD EPYC, Intel Xeon)."]}